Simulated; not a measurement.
{"formula": "EuCdGeSe4", "space_group": "Ama2", "property": "the gap and the moments in a hybrid functional", "method": {"name": "a hybrid functional, starting from the crystal as relaxed in r²SCAN+rVV10", "program": "our DFT code", "settings": {"hybrid": "PBE0"}, "run_in": "PBE0", "as_run": ["Our DFT code calculated the crystal as relaxed in r²SCAN+rVV10, with no atom moved and in its magnetic order, in PBE0, which has 25% exact exchange at every range, with the rest of exchange and correlation from PBE."], "in_general": "Bands and any moments are made self-consistent in the hybrid from the ground state's magnetic order, with atoms held and without spin–orbit coupling. The less a crystal screens, the more exact exchange it needs. In our tests against 125 nonmagnetic solids' measured gaps, HSE06 was mostly nearer where PBE0 gave under 5 eV, which averaged 0.5 too wide. PBE0 was nearer above. Beyond 6.5 eV both fell short. Our DFT code gives the levels and the moments, and our own scripts find the band edges among them.", "caveats": ["With divalent europium a hybrid's gap can depend on the code. In HSE06, on the same structures of 18 such crystals, VASP's gap was 6 to about 75% narrower than that of our DFT code, with a median of 13%. The difference was mostly about 0.2 eV, so it matters most in narrow gaps. Our DFT code is probably nearer to HSE06's own result, since its all-electron and PAW gaps agreed within 3% in three such crystals, though no independent code has confirmed that."]}, "notes": ["Our DFT code calculated the crystal as relaxed in r²SCAN+rVV10, with no atom moved and in its magnetic order, in PBE0, which has 25% exact exchange at every range, with the rest of exchange and correlation from PBE."], "structure": {"cell": {"a": 10.652, "b": 10.514, "c": 6.694}, "sites": [["Eu", "4a", 0, 0, 0], ["Cd", "4b", 0.25, 0.1705, 0.4407], ["Ge", "4b", 0.25, 0.282, 0.9879], ["Se", "4b", 0.25, 0.0869, 0.8042], ["Se", "4b", 0.25, 0.4388, 0.74], ["Se", "8c", 0.0714, 0.2711, 0.2011]], "relaxed_in": "r²SCAN+rVV10", "starting_structure": "a measured one from the Crystallography Open Database"}, "values": {"band_gap_by_PBE0_in_eV": 2.27}, "notes_on_the_results": {"notes": ["Band gap (PBE0): 2.27 eV, direct. That is in the zone of the magnetic cell, which is twice as large as the crystal's primitive cell and folds its bands. r²SCAN+rVV10's own gap is 0.16 eV, and direct. With divalent europium this gap depends on the code: VASP's is usually narrower than our DFT code's.", "Moments in PBE0: Eu 6.92 (6.85 before) μB, with a net moment of 0.00 μB per formula unit."]}, "run_times": {"this_calculation": ["Our DFT code, PBE0 single point (28 atoms, 9 k-points, spin-polarised): 55 s on 32 vCPUs (AMD EPYC).", "Our DFT code, PBE0 single point with band energies, 2 runs (28 atoms, 9 k-points, bands at 5 k-points, spin-polarised): 2.6 to 2.7 min each on 32 vCPUs.", "Together these used 3.3 vCPU-hours."]}}